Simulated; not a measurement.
{"step": "Rh(MeCp)(chd)* + O* → Rh(cyclo[C(CH2)CHCHCHCH])(chd)* + OH*", "covered_by": "O*, 12 in the cell, or 7.6 a nm²", "abbreviations": {"MeCp": "methylcyclopentadienyl, C6H7", "chd": "1,3-cyclohexadiene, C6H8"}, "face": "Rh(111)", "about": "Part of a network of reactions for the thermal atomic layer deposition of Rh on itself. The slab was cut from the crystal at rev-vdW-DF2's lattice (a = 3.811 Å), and is 6.6 Å thick, with its lowest 50% of atoms held. In rev-vdW-DF2's tests of this slab with Cl, CO and an adatom, a finer k-mesh than the energies' moved an energy of adsorption by up to 0.01 eV (0.6%), a wider cell (where the site was the same) by 0.04 eV (2.1%), and more held layers by 0.06 eV (3.0%), where the percentages are of those energies' mean size. The clean slab has no moment in rev-vdW-DF2, but r²SCAN+rVV10 has a magnetic state that is 3 meV an atom lower, which isn't used.", "method": "Plane-wave PAW DFT in our DFT code. rev-vdW-DF2 made the structures and vibrations, from starts that learned potentials proposed, and r²SCAN+rVV10, optB88-vdW and RPBE are single points on those structures. optB88-vdW is close kin to rev-vdW-DF2, so their agreement shows little. RPBE has no dispersion, so it binds large fragments too weakly, to the slab and to each other. A star marks what is adsorbed. Energies are electronic, with no zero-point energy unless they say so. PET-MAD ran with D3 dispersion. The slab is Rh100, with its lowest 50 atoms held, in a cell of 1.57 nm² by 27.5 Å, with a dipole correction. Its k-mesh is 2×2 shifted for structures and 3×3 for energies, which are extrapolated from a Gaussian smearing of 0.2 eV. Each energy had a search for lower electronic states. rev-vdW-DF2's also tested for a magnet, and the other methods have spin only where it found one. In a bond or a structure the slab's atoms are marked (s) and the layer's (l), and z is from the slab's highest atom under the layer alone. Atoms count as bonded within 1.22 times the sum of their covalent radii plus 0.1 Å, and hollows of different stacking aren't told apart. Wavenumbers are with the slab held still, so by the reduced mass the stretch of a bond to one of its atoms is too low, by up to about half where that atom is much the lighter. The layer is held still too, so the stretch of a heavy atom's bond to one of its light atoms can be several times too low. The layer's copies are spectators, and whatever the equation names is added to them. Every structure has that same count, which stay whole on the slab but are arranged anew, and its energy is taken against the layer alone, as its own search arranged it, which needn't be the lowest way. What is added can squeeze the spectators into the rest of a small cell, which can cost more than on a wide face at this coverage. Only a metal atom that is added, bare or in a complex, may bond to spectators, and not if one of its ligands is their like. Any other bond to one counts as another species, and so as another step. Whether such a layer would form, or last at a process's temperature, isn't tested here. Each reactant and product is at its lowest found, in a cell of its own with the whole layer. But Rh(MeCp)(chd)* was sought by landing the free molecule, so a lower form may lie behind a barrier. A path may pass through such a form, and the values still count from the given one.", "the_layer_alone_in_rev-vdW-DF2": {"copies_by_their_bonds": {"O to 3 Rh": 12}}, "search": "The learned potential PET-MAD began 18 scans and 40 guesses with the bonds half made, tried tops in 96 further arrangements of the spectators, and refined the lowest. DFT tried 3 of its lowest paths, and a lower one may exist. Moves between sites, of the spectators too, are taken to be faster than the step.", "known_errors": ["Against 15 barriers of small molecules on Ru, Rh, Ir and NiAl, derived from measurements (three are those of functionals that match molecular beams, one of them RPBE), the mean absolute error was 0.41 eV (46% of the mean size) in rev-vdW-DF2, 0.50 (55%) in r²SCAN+rVV10, 0.35 (39%) in optB88-vdW and 0.16 (18%) in RPBE. On average rev-vdW-DF2 put the 7 from the gas 0.56 eV (77%) too low, the 5 splittings on the surface 0.29 eV (31%) too low and the 3 recombinations 0.28 eV (22%) too high. In rev-vdW-DF2, 29 differences between them of over 0.2 eV (0.87 on average) were 58% off, and 86% had the right sign. So rev-vdW-DF2 missed our pass mark (0.2 eV and 25%, with differences under 50% off and 85% right in sign). RPBE met it. Trends between faces are barely tested. No measured case had a halogen, a precursor or a large ligand, or was on Mo or a silicide.", "In all 26 whole reactions that were checked against tabulated enthalpies (of metal halides, carbonyls and RuO₄), all four methods put the way from the gaseous precursor to the film too far uphill, by a mean 1.6 to 1.9 eV a molecule (47% to 57% of the mean size). Their spread doesn't show this error, and how it's shared among the steps is unknown.", "That check is of clean faces. Among spectators only two values were checked, water's binding among O on Ru and CO's barrier to burning among O on Rh (with 0.44 of a layer, against the measured 0.5), and the mean absolute error was 0.18 eV (20% of the mean size) in rev-vdW-DF2, 0.33 (37%) in r²SCAN+rVV10, 0.18 (21%) in optB88-vdW and 0.27 (30%) in RPBE. These are too few for a pass.", "A lower arrangement may exist. A fragment that is no step's reactant has seldom had such a start.", "Of 161 random states and tops on covered faces, a search twice as long from another seed found one lower by over 0.1 eV for 29 (18%), by 1.12 eV at most, and only a higher one for 25. It found one for 1 of the 2 that had none.", "In 14 random cases with no spin in the narrower cells, VASP's r²SCAN+rVV10 gave the saddles' heights over their two ends within 0.008 eV of this program's on average (1.0% of their mean size), and 0.04 eV at worst."], "outcome": "The top is a saddle that was converged on DFT's forces, with a negative curvature along its mode. DFT relaxations from its two sides gave the structures before and after it. Those could stop at 0.05 eV/Å, so either may be a shelf and no true minimum.", "top_above_the_reactants_eV": {"covered": {"rev-vdW-DF2": 1.09, "r²SCAN+rVV10": 1.06, "optB88-vdW": 1.15, "RPBE": 1.6, "range": "0.54 eV, 44% of their mean size (0.09 eV without RPBE)"}, "clean": {"rev-vdW-DF2": 1.08, "r²SCAN+rVV10": 1.11, "optB88-vdW": 1.16, "RPBE": 1.27}}, "rise_of_the_top_from_the_clean_face_eV": {"rev-vdW-DF2": 1.06, "r²SCAN+rVV10": 1.18, "optB88-vdW": 0.8, "RPBE": 0.83, "range": "0.38 eV, 39% of their mean size (0.38 eV without RPBE)", "signs": "agree"}, "rates": {"about": "By transition-state theory, at kT/h over the highest in free energy of the top and the two sides, with no tunnelling, diffusion or count of equivalent paths. Where two fragments meet, a constant is per site, and is to be multiplied by both coverages. The adsorbate's atoms vibrate harmonically on a rigid slab, with imaginary modes and those under 50 cm⁻¹ raised to that, which understates the entropy of what is loosely bound. They leave out the layer's own vibrations and the entropy of its arrangements. The products apart have no energy here, so no rise to them is counted.", "°C": [200, 300, 400], "forward": {"rev-vdW-DF2_zero_point_change_to_the_top_eV": -0.14, "rev-vdW-DF2_prefactor_over_the_top_at_300_°C_per_s": "1.2e+12", "log10_rate_constant_per_s": {"rev-vdW-DF2": [1.9, 3.7, 5.0], "r²SCAN+rVV10": [2.3, 4.0, 5.2], "optB88-vdW": [1.2, 3.1, 4.5], "RPBE": [-3.6, -0.8, 1.1], "range": [5.9, 4.8, 4.1], "range_without_RPBE": [1.1, 0.9, 0.7]}}}, "in_rev-vdW-DF2": {"apart": {"Rh(MeCp)(chd)*": "no bond to the slab", "O*": "O to 3 Rh"}, "along_the_path": {"before": {"eV_against_the_top_on_the_structures_mesh": -1.2, "parting_C2–H5_Å": 1.1, "forming_H5–O29_Å": 4.59, "bonded": "C to 1 Rh; O to 3 Rh"}, "top": {"eV_against_the_top_on_the_structures_mesh": 0.0, "parting_C2–H5_Å": 1.55, "forming_H5–O29_Å": 1.11, "bonded": "C to 1 Rh; O to 3 Rh"}, "after": {"eV_against_the_top_on_the_structures_mesh": -0.06, "parting_C2–H5_Å": 2.11, "forming_H5–O29_Å": 0.99, "bonded": "O to 3 Rh"}}, "at_the_top": {"bonds_to_the_slab_Å": {"C11–Rh(s)": [2.45], "O29–Rh(s)": [2.07, 2.09, 2.09]}, "own_bonds_Å": {"Rh1–C6": 2.41, "C2–C6": 1.4, "Rh1–C7": 2.27, "C6–C7": 1.45, "Rh1–C9": 2.17, "C7–C9": 1.41, "Rh1–C11": 2.25, "C9–C11": 1.47, "Rh1–C13": 2.19, "C6–C13": 1.45, "C11–C13": 1.45, "Rh1–C15": 2.13, "Rh1–C17": 2.15, "C15–C17": 1.44, "Rh1–C19": 2.21, "C17–C19": 1.41, "C19–C21": 1.51, "C21–C24": 1.55, "Rh1–C27": 2.17, "C15–C27": 1.42, "C24–C27": 1.51}, "bader_charge_e": 0.06, "bader_charges_e": {"Rh1": 0.46, "C2": -0.13, "C6": -0.02, "C7": -0.07, "C9": -0.1, "C11": -0.15, "C13": -0.1, "C15": -0.09, "C17": -0.09, "C19": -0.07, "C21": 0.05, "C24": 0.05, "C27": -0.06, "O29": -0.91}, "work_function_eV": {"the_layer_alone": 6.37, "with_it": 4.41}, "wavenumbers_cm-1": "664i 33 38 49 56 60 65 79 115 140 162 216 284 304 322 336 340 350 360 385 403 429 517 529 544 552 573 616 622 656 766 770 810 811 828 830 851 867 878 888 899 924 931 948 968 978 991 993 997 1016 1042 1050 1054 1118 1136 1170 1211 1218 1224 1266 1274 1309 1310 1324 1333 1383 1396 1411 1414 1421 1450 1471 1546 2903 2915 2963 2976 3026 3055 3063 3067 3082 3100 3120 3127 3143 3155", "to_the_nearest_spectators_Å": ["H12–O(l) 2.11", "H10–O(l) 2.26", "H25–O(l) 2.65"], "structure_Å": "Rh1 0.00 0.00 4.58; C2 -3.44 -0.03 3.72; H3 -3.86 0.97 3.89; H4 -3.95 -0.86 4.22; H5 -4.04 -0.22 2.31; C6 -2.09 -0.15 3.39; C7 -1.31 -1.38 3.34; H8 -1.68 -2.36 3.64; C9 -0.07 -1.13 2.72; H10 0.71 -1.86 2.53; C11 -0.02 0.29 2.35; H12 0.91 0.83 2.16; C13 -1.18 0.89 2.96; H14 -1.42 1.95 2.93; C15 1.03 -0.57 6.36; H16 0.62 -1.35 7.00; C17 0.61 0.80 6.48; H18 -0.17 1.08 7.19; C19 1.07 1.70 5.49; H20 0.60 2.69 5.45; C21 2.45 1.59 4.87; H22 3.15 2.19 5.48; H23 2.44 2.06 3.88; C24 2.92 0.12 4.77; H25 3.19 -0.12 3.73; H26 3.85 -0.04 5.36; C27 1.88 -0.85 5.26; H28 2.06 -1.91 5.02; O29 -4.38 -0.31 1.25; Rh(s) -0.28 0.43 -0.09; Rh(s) -4.33 -1.90 -0.09; Rh(s) -5.81 0.48 -0.05; Rh(s) -2.97 0.48 -0.08; O(l) 2.30 2.07 1.16; O(l) 2.31 -2.69 1.16; O(l) 3.81 -0.27 1.16"}}, "notes": ["Rh(MeCp)(chd)* is bound differently on the clean face (C to 1 Rh (×4)), so the two faces' values are of unlike states.", "Some of the clean face's values are from a cell of another width."], "doubts": ["Some of these results are doubtful; see the notes after them."], "notes_on_the_results": {"doubts": ["Rh(MeCp)(chd)* has no bond to the surface, but a Bader charge of +0.54 e in rev-vdW-DF2. The energy of such a transfer of charge depends on the cell's area, and these functionals tend to overstate it."]}, "run_times": ["a search for a fragment's layers with the learned potential PET-MAD (133 atoms): 1,316 s on 16 vCPUs (AMD EPYC).", "anneals by molecular dynamics, and relaxations with a learned potential, and not DFT (112 atoms): 91 s on one shared H100.", "relaxations with a learned potential, and not DFT (112 atoms): 1 s on one shared H100.", "rev-vdW-DF2 relaxation of a slab in our DFT code, 5 runs (112 atoms): 83 to 462 s each on 16 vCPUs (AMD EPYC, Intel Xeon).", "rev-vdW-DF2 single point on a slab in our DFT code, with a search for lower electronic states, 4 runs (112 to 141 atoms): 72 to 1,247 s each on 16 vCPUs (AMD EPYC).", "a search for a fragment's poses with the learned potential PET-MAD (128 atoms): 1,132 s on 16 vCPUs (AMD EPYC).", "a search for a step's saddles with the learned potential PET-MAD, 2 runs (129 to 141 atoms): 2,282 to 3,448 s each on 16 vCPUs (AMD EPYC, Intel Xeon).", "a search for a fragment's poses among spectators with the learned potential PET-MAD (140 atoms): 518 s on 16 vCPUs (Intel Xeon).", "rev-vdW-DF2 search for a saddle and its ends in our DFT code, with the learned potential PET-MAD choosing the steps (141 atoms): 8,792 s on 16 vCPUs (Intel Xeon).", "r²SCAN+rVV10 single point on a slab in our DFT code, with a search for lower electronic states, 2 runs (112 to 141 atoms): 408 to 943 s each on 16 vCPUs (AMD EPYC, Intel Xeon).", "optB88-vdW single point on a slab in our DFT code, with a search for lower electronic states, 2 runs (112 to 141 atoms): 104 to 192 s each on 16 vCPUs (AMD EPYC, Intel Xeon).", "RPBE single point on a slab in our DFT code, with a search for lower electronic states, 2 runs (112 to 141 atoms): 100 to 507 s each on 16 vCPUs (AMD EPYC, Intel Xeon).", "rev-vdW-DF2 force constants of an adsorbate by finite differences in our DFT code, 5 runs (141 atoms): 1,450 to 4,745 s each on 16 vCPUs (AMD EPYC, Intel Xeon)."]}